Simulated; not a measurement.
{"formula": "Ba4Ru2WO12", "space_group": "R3m", "property": "orbital make-up of the electronic states", "method": {"name": "r²SCAN, with Löwdin's projections of the states", "program": "our DFT code", "known_error": "In our tests on 61 crystals, our DFT code and VASP agreed within 0.05 eV on a centre and 1 point on a share nine times in ten, but another choice of orbitals often changes a share by 10 to 60% of itself, and typically moves a centre by 0.1 eV, or by 0.3 for an early metal's d and 0.7 for a metal's p."}, "notes": ["Our DFT code projects the states on free atoms' orbitals, made orthogonal by Löwdin's method, and our own script averages over energy, so counts and shares are approximate.", "A shell's centre is the mean energy of the middle 80% of its filled states, over all its element's atoms, and its marks are the means around their 10% and 90% points. Its count includes its share of the bonds, so a formally empty shell has one too.", "What a shell has below the lowest energy that is counted, as in the 2s bands of N, O and F, is left out, so its count can be short.", "Energies are from the valence-band top, and states are counted down to −12 eV, or −17 for Ba 5p. A shell may have gaps between its marks, so its centre is a mean and needn't be a level. Weight in a distant band can pull a mark far out, and the centre too.", "The shares of the highest filled and the lowest empty state are means over any states that are degenerate with them. Those within 0.3 eV can differ, since a flatter band nearby can outweigh that state.", "The rest of the states lies in shells that aren't named, such as most elements' outer s, or in no orbital, as between the atoms. Most metals' empty p shells aren't projected on, so their neighbours' counts and shares take in part of that weight.", "The empty d shell of Ba is projected on for the shares, and not for the counts.", "The d shell of Ba is wide enough to take in part of the neighbours' states, so its weight in the filled states can be too high.", "These states are calculated without spin–orbit coupling, which would split Ba 5p and W 5d.", "The remaining notes are on the crystal's structure and ground state.", "The magnetic orders were compared without spin–orbit coupling, which is strong on Ru, and can change which is lowest.", "r²SCAN can choose the wrong magnetic order, or give one to a crystal that really has none."], "caution": "The crystal's structure or ground state is in some doubt; see the notes after the results.", "values": {"filled_shells": {"Ba 5p": {"electrons_per_atom": 5.9, "centre_eV": -11.3, "lower_mark_eV": -11.9, "upper_mark_eV": -9.6}, "Ru 4d": {"electrons_per_atom": 5.6, "centre_eV": -4.43, "lower_mark_eV": -6.6, "upper_mark_eV": -0.5}, "W 5d": {"electrons_per_atom": 3.1, "centre_eV": -5.16, "lower_mark_eV": -6.4, "upper_mark_eV": -4.1}, "O 2p": {"electrons_per_atom": 5.0, "centre_eV": -3.2, "lower_mark_eV": -5.9, "upper_mark_eV": -1.3}}, "shares_within_0.3_eV_of_the_valence_band_top_percent": {"O 2p": 55, "Ru 4d": 39, "Ba 5d": 3, "the rest": 2}, "shares_within_0.3_eV_of_the_conduction_band_bottom_percent": {"Ru 4d": 58, "O 2p": 33, "Ba 5d": 4, "W 5d": 3, "the rest": 3}, "shares_of_the_highest_filled_state_percent": {"O 2p": 57, "Ru 4d": 38, "Ba 5d": 2, "the rest": 2}, "shares_of_the_lowest_empty_state_percent": {"Ru 4d": 61, "O 2p": 28, "Ba 5d": 6, "W 5d": 2, "the rest": 3}}, "structure": {"cell": {"a": 5.71, "c": 27.923}, "sites": [["Ba", "3a", 0, 0, 0], ["Ba", "3a", 0, 0, 0.1542], ["Ba", "3a", 0, 0, 0.4196], ["Ba", "3a", 0, 0, 0.581], ["Ru", "3a", 0, 0, 0.29], ["Ru", "3a", 0, 0, 0.7086], ["W", "3a", 0, 0, 0.8687], ["O", "9b", 0.1593, 0.8407, 0.7424], ["O", "9b", 0.1617, 0.8383, 0.3289], ["O", "9b", 0.1664, 0.8336, 0.9153], ["O", "9b", 0.1744, 0.8256, 0.5034]], "relaxed_in": "r²SCAN", "starting_structure": "a calculated one from the Open Quantum Materials Database"}, "ground_state": {"method": "r²SCAN", "program": "our DFT code", "energy_above_hull_meV_per_atom": 0, "magnetic_order": "ferrimagnetic"}, "notes_on_the_results": {"notes": ["The highest energy at which Ba 5p holds most of the states is −10.74 eV, and the next band begins 3.85 eV above that.", "The remaining notes are on the crystal's structure and ground state.", "Without a U, the gap in r²SCAN of a compound with moments on an open d shell can be several times too narrow."]}, "run_times": {"this_property": ["Our DFT code, r²SCAN single point with density of states, 2 runs (19 atoms, 6×6×6 k-mesh, 12×12×12 k-mesh for the density of states, spin-polarised): 2.5 to 2.6 min each on 16 vCPUs (AMD EPYC).", "Of these, the runs added for the analysis of the shells (methods run: r²SCAN) used 41 vCPU-minutes.", "Of these, the runs added for the analysis of the band edges (methods run: r²SCAN) used 41 vCPU-minutes.", "A calculation may also rest on runs that weren't added for it."]}}